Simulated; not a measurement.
{"formula": "AcBiTiO6", "space_group": "P-31c", "property": "relaxed structure and formation energy", "method": {"name": "r²SCAN", "program": "dft", "known_error": "On oxides and halides in our tests, it missed measured formation enthalpies by 0.07 eV per atom and volumes by 1% on average."}, "notes": ["A learned potential took the relaxation's first steps, and DFT finished it. No distortion of lower symmetry was looked for, except any that an order of spins or orbitals brings, so the crystal may be unstable against one.", "The values with spin–orbit coupling rest on a further run, with no atom moved. All the others leave it out. In our tests on four compounds of Pb, formation energies lay 0.12 eV per atom below measured enthalpies on average without the coupling, and 0.03 below with it.", "The hull is built from a list of measured and predicted phases of these elements, in the same method. Most of those were relaxed by a learned potential and then loosely by DFT, which in a few left the potential's cell as it was.", "In our tests the cohesive energies of 22 transition metals missed by 0.4 eV per atom on average, and a compound carries its elements' errors in proportion.", "Without spin–orbit coupling, which lowers free atoms of Tl, Pb, Bi and Po, the cohesive energy is too high.", "Our list of phases has no other structure of this formula, so none was compared.", "Actinium has no stable isotope, so this crystal is radioactive.", "The gap in r²SCAN is typically 20 to 30% too narrow, by our tests."], "structure": {"cell": {"a": 5.389, "c": 10.711}, "sites": [["Bi", "2c", "1/3", "2/3", 0.25], ["Ac", "2b", 0, 0, 0], ["Ti", "2d", "2/3", "1/3", 0.25], ["O", "12i", 0.0171, 0.3858, 0.6442]], "relaxed_in": "r²SCAN", "before_relaxation": {"source": "a calculated one from the Alexandria database", "space_group": "P-31c", "cell": {"a": 5.452, "c": 10.758}, "sites": [["Bi", "2c", "1/3", "2/3", 0.25], ["Ac", "2b", 0, 0, 0], ["Ti", "2d", "2/3", "1/3", 0.25], ["O", "12i", 0.0202, 0.3847, 0.6431]]}}, "values": {"formation_energy_eV_per_atom": -2.553, "energy_above_hull_meV_per_atom": 39, "cohesive_energy_eV_per_atom": 5.61, "band_gap_eV": 2.33, "gap_is_direct": false, "least_direct_gap_eV": 2.4, "density_g_per_cm3": 7.15, "volume_Å3_per_atom": 14.97, "magnetic_order": "none", "formation_energy_with_spin_orbit_eV_per_atom": -2.5, "band_gap_with_spin_orbit_eV": 2.35, "least_direct_gap_with_spin_orbit_eV": 2.38, "dimensions_of_bonding": 3, "is_polar": false, "nearest_neighbours_Å": {"Ti–O": 1.97, "Bi–O": 2.1, "Ac–O": 2.55}, "neighbours": {"Bi": "6 O at 2.10 Å [BiO₆ octahedron, angles 77 to 97°]", "Ac": "6 O at 2.55 Å [AcO₆ octahedron]", "Ti": "6 O at 1.97 Å [TiO₆ octahedron, angles 83 to 97°]", "O": "1 Ti at 1.97 Å, 1 Bi at 2.10 Å (Ti–O–Bi 100°) and 1 Ac at 2.55 Å"}, "shortest_distances_of_other_pairs_Å": {"Bi–Ti": 3.11}, "lowest_mixture_of_other_formulas": [{"formula": "Ac2Ti2O7", "space_group": "Cmc2_1", "share_of_atoms": 0.611, "formation_energy_eV_per_atom": -3.639, "structure_is_by_analogy": true}, {"formula": "BiO2", "space_group": "C2/c", "share_of_atoms": 0.333, "formation_energy_eV_per_atom": -1.1, "structure_is_from": "the Materials Project"}, {"formula": "O2", "space_group": "C2/m", "share_of_atoms": 0.056, "formation_energy_eV_per_atom": -0.028, "structure_is_from": "the Materials Project"}], "energy_above_that_mixture_meV_per_atom": 39}, "notes_on_the_results": {"notes": ["Through its 6 O, Bi shares edges with 3 Ti, and corners with 6 Ac. Through its 6 O, Ac shares corners with 6 Bi and 6 Ti. Through its 6 O, Ti shares edges with 3 Bi, and corners with 6 Ac.", "The formation energy is relative to rhombohedral Bi, fcc Ac, ω-Ti (lower in r²SCAN than its usual form) and O₂ molecules.", "No moments survive from a start with parallel spins.", "The band gap is indirect, from a point near k = (0.66, −0.31, 0.49) to Γ. The least direct gap lies at Γ. Here k is in the reciprocal axes of the conventional cell."]}, "run_times": {"relaxation_and_ground_state": ["The learned potential PET-MAD, first guess at the structure, which DFT may not use (18 atoms): 14 s on 4 vCPUs (AMD EPYC).", "r²SCAN single point, 3 runs (18 atoms): from 13 s (32 k-points) to 45 s (48 k-points, spin-polarised) on 4 vCPUs (Intel Xeon), summing to 93 s.", "r²SCAN relaxation (18 atoms, 48 k-points, 7 steps): 88 s on 4 vCPUs (Intel Xeon).", "r²SCAN single point with band energies, 3 runs (18 atoms, 48 k-points): from 31 s (bands at 15 k-points) to 41 s (bands at 36 k-points) on 4 vCPUs (Intel Xeon), summing to 1.7 min.", "r²SCAN+SOC single point with band energies (18 atoms, 32 k-points, bands at 10 k-points): 23 s on 16 vCPUs (AMD EPYC).", "Together these used 26 vCPU-minutes."]}}